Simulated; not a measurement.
{"formula": "SrHgPb", "space_group": "P6_3mc", "property": "vacancy", "of": {"defect": "Sr vacancy", "charge": 0}, "method": {"name": "r²SCAN supercell, relaxed in a fixed cell", "program": "dft", "known_error": "In 25 pure metals the vacancy's energy was 0.3 eV from the measured one on average and up to 1.1 eV off; no alloy or metallic compound was checked, and of magnetic compounds only two oxides, whose O vacancies were 0.3 and 0.9 eV too high."}, "notes": ["It is in a supercell of 48 atoms that repeats every 10.1 Å.", "Its cell was run without spin, so no moment was looked for. The defect shifts the Fermi level of so small a cell, so the energy can lie 0.5 eV above a lone defect's.", "In the compound the chemical potential of Sr is at most its element's, and wherever it is lower, the vacancy costs less by as much.", "The values leave out spin–orbit coupling."], "caution": "Some of these results are doubtful; see the notes after them.", "values": {"formation_energy_with_its_atom_put_in_its_element_eV": 2.17, "the_same_with_no_atom_moved_eV": 2.37, "element_as": "fcc Sr (space group Fm-3m, ferromagnetic in r²SCAN, unlike the real metal; the moments lower that metal by about 8 meV per Sr atom)", "change_of_net_moment_muB": null}, "structure": {"cell": {"a": 5.047, "c": 8.3}, "sites": [["Sr", "2a", 0, 0, 0], ["Hg", "2b", "1/3", "2/3", 0.1933], ["Pb", "2b", "1/3", "2/3", 0.7864]], "relaxed_in": "r²SCAN", "starting_structure": "a calculated one from the Materials Project"}, "ground_state": {"method": "r²SCAN", "program": "dft", "energy_above_hull_meV_per_atom": 0, "magnetic_order": "none"}, "notes_on_the_results": {"notes": ["The energy with no atom moved is rough, since it adds the gain by relaxing as found on the relaxation's coarser k-points.", "Relaxing moves the nearest atoms: 6 Hg by 0.02 to 0.14 Å inwards; 6 Pb by 0.02 to 0.15 Å inwards.", "The final run's finer k-points lowered the vacancy's energy by 0.23 eV, which is included. A learned potential (PET-OMat) gave DFT its first guess, and found no other low minimum by pushing the atoms around this vacancy.", "The remaining notes are on the crystal's structure and ground state.", "Learned potentials relaxed some other structures of this formula and put them higher, and DFT didn't calculate them, so one may still be lower.", "Spin–orbit coupling takes the ground state's density of states at the Fermi level from 0.12 to 0.16 per eV per atom."]}, "run_times": {"this_property": ["The learned potential PET-OMat, relaxations of a supercell with a vacancy (47 atoms, 1 defect position): 33 s on 16 vCPUs (AMD EPYC).", "r²SCAN relaxation in a fixed cell, 2 runs (18 k-points): 45 s (48 atoms, 5 steps) and 63 s (47 atoms, 4 steps) on 16 vCPUs (AMD EPYC).", "r²SCAN single point, 2 runs (6 atoms): 11 s (144 k-points) and 29 s (1,152 k-points) on 4 vCPUs (AMD EPYC).", "r²SCAN single point, 2 runs (47 atoms): 32 s (18 k-points) and 1.8 min (144 k-points) on 16 vCPUs (AMD EPYC).", "Together these used 77 vCPU-minutes.", "Its runs, timed or not, include those on the perfect crystal, but not any shared ones behind its element's energy."]}}